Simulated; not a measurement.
{"formula": "SrAg2AlS4", "space_group": "I222", "property": "optical response and colour of a metal", "method": {"name": "r²SCAN", "program": "dft", "known_error": "In our tests on 21 metals, its reflectance near 633 nm missed the measured one by 4 percentage points in the median, but by 19 to 28 in copper, TiN and AuAl₂, and in an earlier test by 38 in VN."}, "notes": ["The spectrum is that of independent particles, without local fields or spin–orbit coupling. The free electrons' damping isn't calculated, but taken as 0.1 eV. The transitions between bands are smeared by 0.1 eV, and their lifetimes, which would smooth peaks and dips, are left out.", "A reflectance is a flat surface's at normal incidence, and the colour is that of its mirror reflection in daylight. They and ε are means over polarisations. The film is free-standing and has that mean ε, and the sunlight is AM1.5G. The sphere is far smaller than the wavelength, and a value for a range is a mean over photon energy. The dip is the lowest clear local minimum from 390 to 750 nm, and its place is only rough.", "r²SCAN puts the filled d bands of Ag too high, so any transitions from them begin too low, in a true metal by some tenths of an eV.", "The lowest plasmon is taken as the first energy at which ε₁ rises through zero with an ε₂ under 2, or under 5 if that zero is sharp. The strongest peak of energy loss can lie far higher."], "values": {"unscreened_plasma_energy_of_free_electrons_eV": 2.09, "least_unscreened_plasma_energy_over_polarisations_eV": 1.89, "polarisation_of_plasmon_and_onset": "along a", "lowest_plasmon_eV": 1.1, "interband_onset_eV": null, "width_of_clear_window_above_plasmon_eV": 0.0, "reflectance_percent": {"450 nm": 15, "550 nm": 15, "633 nm": 15, "650 nm": 16}, "permittivity_at_633_nm": {"ε1": 3.6, "ε2": 2.2}, "dip_in_reflectance": {"wavelength_nm": 500, "reflectance_percent": 13}, "interband_ε2": {"0.5 eV": 13, "0.75 eV": 9.2, "1 eV": 4.7, "1.25 eV": 2.4, "1.5 eV": 2.1, "2 eV": 2.0, "3 eV": 1.0, "5 eV": 4.5}, "colour_CIELAB": {"L*": 45, "a*": 3, "b*": -3, "C*": 4}, "sunlight_absorbed_by_an_opaque_piece_percent": 78, "daylight_through_a_10_nm_film_percent": 81, "width_of_hyperbolic_range_eV": 0.0, "absorption_of_a_small_sphere_in_water_um2_per_um3": {"400 to 700 nm": 5.5, "700 to 1350 nm": 10}, "mean_interband_ε2_from_800_to_2500_nm": 5.6}, "structure": {"cell": {"a": 6.728, "b": 6.819, "c": 7.565}, "sites": [["Ag", "4i", 0, 0, 0.2944], ["Sr", "2b", 0.5, 0, 0], ["Al", "2d", 0, 0.5, 0], ["S", "8k", 0.1947, 0.3045, 0.1666]], "relaxed_in": "r²SCAN", "starting_structure": "a calculated one from the Alexandria database"}, "ground_state": {"method": "r²SCAN", "program": "dft", "energy_above_hull_meV_per_atom": 17, "magnetic_order": "none"}, "notes_on_the_results": {"notes": ["The free electrons' plasma energy is 2.09 eV (2.3 along a, 2.0 along b and 1.9 along c). The plasmon is given for light polarised along a, where the crystal conducts best. With the transitions between bands, the lowest plasmon lies at 1.10 eV, where that polarisation's ε₁ rises through zero and ε₂, with the free electrons' part, is 2.1. With such a loss a zero counts only if its width is under a fifth of its energy, and this one's width is 0.21 eV, which depends on the assumed damping. By axis, the lowest plasmons are: 1.10 eV along a, none under 8 eV (a zero at 0.46 eV is too damped) along b and 0.94 eV along c.", "Up to 8 eV, the mean ε₂ of the transitions between bands has local peaks of 12 at 0.5 eV and 7.6 at 6.4 eV. For light polarised along a, the ε₂ of the transitions between bands is already over 1 at 0.3 eV, the lowest energy that is looked at, so no onset is given. But it falls under 1 higher up. Counting only energies below 5 eV, it stays there longest from 2.68 eV, and that stretch ends at 2.95 eV. It is over 1 at the plasmon, so no clear window, in which it would stay under 1, opens there.", "At 633 nm, depending on the polarisation, it reflects 19% along a, 14% along b and 13% along c, a contrast of 6 points.", "Between 0.5 and 5 eV, a small sphere of it in water absorbs with its most prominent peak at 0.98 eV, where its cross-section for each volume is 17 μm² per μm³ and ε is −2.9 + 2.9i for the polarisation that absorbs most. The sphere's plasmon needs ε₁ near −3.5 and a small ε₂.", "From 0.95 eV to 1.30 eV, ε₁ is negative for one polarisation and positive for another, and that is the widest of several such stretches. But to count as hyperbolic it has to be larger in size than ε₂ in both, and no such range is 0.05 eV wide. Within that stretch it comes nearest at 1.02 eV, where ε is −1.8 + 2.5i along a, −3.1 + 11i along b and 0.85 + 1.2i along c."]}, "run_times": {"this_property": ["r²SCAN single point with independent-particle optics (8 atoms, 7×7×7 k-mesh, 93 bands, k·p interpolation between the k-points): 80 s on 4 vCPUs (AMD EPYC)."]}}